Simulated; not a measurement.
{"series": "A molecule parts over two of the surface's atoms (the etchant: HF; the proton's relay: none; the atoms to which its halves are drawn: a cation and N)", "what_changes": "the surface and its site", "about": "These values are gathered from the members' own records, and the series may have further members that aren't given here. A pair of members is compared in the methods that have both. The methods disagree on it if two put it in opposite orders, each by more than any stated margin, and it's otherwise too close to tell if one is within that margin. Signs are counted likewise. A percentage is null where the mean size is within the margin. Agreement between methods doesn't show that they're right.", "quantities": [{"quantity": "the largest rise on the whole way from the reactants to the products, any desorption included, in eV", "methods_and_checks": ["Plane-wave PAW DFT on slabs in VASP 6.6.1, with no zero-point terms. A learned potential proposed the structures, r²SCAN+rVV10 converged them, and any other method is a single point on those. This sort of step hasn't been checked against measurements. Where 17 saddles from the same search were set against experiments, mostly for small molecules on silicon and metals, r²SCAN+rVV10's energy from the gas was off by 0.38 eV on average (70% of their mean size), and too low in 16. These checks, and any counts of repeated searches, are from calculations in our DFT code, another code. The quickest 26 of 28 steps that were searched afresh in both codes had the same sort of outcome, though in one a search found only a part of the path. Their r²SCAN+rVV10 barriers and other energies differed by a mean 0.018 eV (under 2%), and by at most 0.05 eV but for two reaction energies (0.13 and 0.28 eV), whose searches probably found different products. The other 2 weren't compared. RPBE has no dispersion term, so can put a state that dispersion binds, as it does a large adsorbed molecule, far too high. The methods' agreement is therefore also counted without it."], "members": [{"member": "bare AlN(10-10); Al and N", "note": "No saddle was found.", "r²SCAN+rVV10": 0.0}, {"member": "bare GaN(10-10); Ga and N", "note": "No saddle was found.", "r²SCAN+rVV10": 0.0}, {"member": "bare β-Si₃N₄(10-10); Si and N", "note": "Its own record lists a doubt. Its path leads to F (on 1 Si) + H (on 1 N), with the surface's N47–Si83 parted, in a form 2.05 eV above the lowest product found in r²SCAN+rVV10. The barrier to that one wasn't calculated.", "r²SCAN+rVV10": 0.07, "HSE06-D3(BJ)": 0.09, "rev-vdW-DF2": 0.07, "RPBE": 0.1}]}, {"quantity": "the reaction energy, in eV", "methods_and_checks": ["Plane-wave PAW DFT on slabs in VASP 6.6.1, with no zero-point terms. A learned potential proposed the structures, r²SCAN+rVV10 converged them, and any other method is a single point on those. This sort of step hasn't been checked against measurements. Where 17 saddles from the same search were set against experiments, mostly for small molecules on silicon and metals, r²SCAN+rVV10's energy from the gas was off by 0.38 eV on average (70% of their mean size), and too low in 16. These checks, and any counts of repeated searches, are from calculations in our DFT code, another code. The quickest 26 of 28 steps that were searched afresh in both codes had the same sort of outcome, though in one a search found only a part of the path. Their r²SCAN+rVV10 barriers and other energies differed by a mean 0.018 eV (under 2%), and by at most 0.05 eV but for two reaction energies (0.13 and 0.28 eV), whose searches probably found different products. The other 2 weren't compared. RPBE has no dispersion term, so can put a state that dispersion binds, as it does a large adsorbed molecule, far too high. The methods' agreement is therefore also counted without it."], "members": [{"member": "bare AlN(10-10); Al and N", "note": "Its path ends as F (on 1 Al) + H (on 1 N).", "r²SCAN+rVV10": -3.71, "HSE06-D3(BJ)": -3.6, "rev-vdW-DF2": -3.44, "RPBE": -3.15}, {"member": "bare GaN(10-10); Ga and N", "note": "Its path ends as F (on 1 Ga) + H (on 1 N).", "r²SCAN+rVV10": -2.79, "HSE06-D3(BJ)": -2.73, "rev-vdW-DF2": -2.54, "RPBE": -2.25}, {"member": "bare β-Si₃N₄(10-10); Si and N", "note": "Its own record lists a doubt. Its path ends as F (on 1 Si) + H (on 1 N), with the surface's N47–Si83 parted. It's to the lowest product found, which is at another bond or site than the path. The path's own is -2.75 eV in r²SCAN+rVV10. The lowest product also has N44–Si80 parted, which its energy includes.", "r²SCAN+rVV10": -4.8, "HSE06-D3(BJ)": -4.68, "rev-vdW-DF2": -4.45, "RPBE": -4.16}], "agreement": {"margin": 0.03, "all methods but RPBE": {"on_each_member's_sign": {"agree": 3, "disagree": 0}, "on_each_pair's_order": {"agree": 3, "disagree": 0}}, "all methods": {"on_each_member's_sign": {"agree": 3, "disagree": 0}, "on_each_pair's_order": {"agree": 3, "disagree": 0}}, "HSE06-D3(BJ) against r²SCAN+rVV10": {"on_each_member's_sign": {"agree": 3, "disagree": 0}, "on_each_pair's_order": {"agree": 3, "disagree": 0}, "mean_difference": 0.0967, "mean_absolute_difference_as_percent_of_the_mean_size": 2.6, "mean_absolute_difference_in_changes_between_members_as_percent_of_their_mean_size": 3.0}, "rev-vdW-DF2 against r²SCAN+rVV10": {"on_each_member's_sign": {"agree": 3, "disagree": 0}, "on_each_pair's_order": {"agree": 3, "disagree": 0}, "mean_difference": 0.29, "mean_absolute_difference_as_percent_of_the_mean_size": 7.7, "mean_absolute_difference_in_changes_between_members_as_percent_of_their_mean_size": 5.0}, "RPBE against r²SCAN+rVV10": {"on_each_member's_sign": {"agree": 3, "disagree": 0}, "on_each_pair's_order": {"agree": 3, "disagree": 0}, "mean_difference": 0.58, "mean_absolute_difference_as_percent_of_the_mean_size": 15.4, "mean_absolute_difference_in_changes_between_members_as_percent_of_their_mean_size": 5.0}}}]}